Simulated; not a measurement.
{"formula": "NaSnBr3", "space_group": "Cmc2_1", "property": "spin–orbit splittings at the band edges", "method": {"name": "r²SCAN with spin–orbit coupling", "program": "dft", "known_error": "In our tests on 11 semiconductors with no atom heavier than tellurium, r²SCAN's split-off energies were typically 5% under the measured ones (in Carrier and Wei, arXiv:cond-mat/0403409), while its gaps are usually too narrow, and its spin splittings have had only one test against measurement (Sakano et al., arXiv:1205.3005)."}, "notes": ["The bands, and so the gap, were made self-consistent with spin–orbit coupling, with no atom moved.", "Coordinates of k are in the reciprocal axes of the conventional cell.", "The remaining notes are on the crystal's structure and ground state.", "The gap of a halide in r²SCAN+rVV10 is typically 25 to 35% too narrow, by our tests.", "With spin–orbit coupling a gap in r²SCAN+rVV10 is usually too narrow, so it needn't be nearer the real one than the gap without."], "caution": "The crystal's structure or ground state is in some doubt; see the notes after the results.", "values": {"r²SCAN_gap_without_the_coupling_eV": 2.61, "r²SCAN_gap_with_the_coupling_eV": 2.49, "valence_top_at": "near k = (0.26, 0.96, 0.01)", "conduction_bottom_at": "near k = (0, 0.17, 0)", "valence_spin_splitting_meV": 42, "conduction_spin_splitting_meV": 19, "conduction_spin_splitting_coefficient_α_eV_Å": 0.17}, "structure": {"cell": {"a": 4.258, "b": 20.441, "c": 7.256}, "sites": [["Na", "4a", 0, 0.1593, 0], ["Sn", "4a", 0, 0.3528, 0.0038], ["Br", "4a", 0, 0.0739, 0.3354], ["Br", "4a", 0, 0.2488, 0.6587], ["Br", "4a", 0, 0.4162, 0.3319]], "relaxed_in": "r²SCAN+rVV10", "starting_structure": "a calculated one from the Alexandria database"}, "ground_state": {"method": "r²SCAN+rVV10", "program": "dft", "energy_above_hull_meV_per_atom": 51, "magnetic_order": "none"}, "notes_on_the_results": {"notes": ["Without the coupling, neither edge is a threefold level that lies clear of the other bands, so no split-off energy is given.", "Spins at the valence edge: the band's two branches lie 42 meV apart, with their spins along [1 3 0]. The edge is a valley away from the k-points at which time reversal makes them meet, so it has no linear coefficient.", "Spins at the conduction edge: the band's two branches lie 19 meV apart. The edge lies 0.051 Å⁻¹ from Γ, where time reversal makes them meet, and 2.5 meV lower than the band there. Near Γ they part by 2αk, with a linear coefficient α of 0.17 eV Å along [0 1 0] and next to nothing across it. The spins keep mostly to one axis, along [1 0 0]. Their component along it makes up 100% of their squared length, with each direction of k weighted by its splitting squared. But the spin–orbit field that splits the branches keeps less to one axis than the spins do, since they follow it more fully along some axes than along others. The field's share, which is the largest α² over the sum of α² along α's three principal axes, is 95%, and counts as the overall share. Rashba's pattern makes up 53% of the spins' squared length, with the same weights.", "The remaining notes are on the crystal's structure and ground state.", "Another structure of this formula, one built by analogy in space group Pnma, lies 28 meV per atom below the crystal."]}, "run_times": {"this_property": ["r²SCAN single point, 2 runs (10 atoms): 6 s (36 k-points) and 11 s (135 k-points) on 4 vCPUs (AMD EPYC).", "r²SCAN single point with band energies, 2 runs (10 atoms, 36 k-points): 12 s (bands at 15 k-points) and 26 s (bands at 64 k-points) on 4 vCPUs (AMD EPYC).", "r²SCAN+SOC single point with band energies (10 atoms, 36 k-points, with a search for the band edges over many further k-points): 34 s on 16 vCPUs (Intel Xeon).", "Together these used 13 vCPU-minutes."]}}